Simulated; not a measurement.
{"step": "cyclo[C(CH2CH3)CH2CH2CH2CH]* → cyclo[C(CH2CH3)CH2CH2CHCH]* + H*", "face": "RuAl(100)", "about": "Part of a network of reactions for the thermal atomic layer deposition of RuAl on itself. The slab was cut from the crystal at rev-vdW-DF2's lattice (a = 2.993 Å), and is 8.8 Å thick, with its lowest 57% of atoms held and Al outermost. In rev-vdW-DF2 it had the lowest surface energy of 8 endings of 5 low-index faces that aren't polar, each in its smallest cell, at chemical potentials midway between those of the film's equilibria with its two neighbouring solids. In rev-vdW-DF2's tests of this slab with Cl, CO and an adatom, a finer k-mesh than the energies' moved an energy of adsorption by up to 0.02 eV (0.9%), a wider cell (where the site was the same) by 0.02 eV (0.9%), and more held layers by 0.02 eV (1.2%), where the percentages are of those energies' mean size.", "method": "Plane-wave PAW DFT in our DFT code. rev-vdW-DF2 made the structures and vibrations, from starts that learned potentials proposed, and r²SCAN+rVV10, optB88-vdW and RPBE are single points on those structures. optB88-vdW is close kin to rev-vdW-DF2, so their agreement shows little, and RPBE has no dispersion, so it binds large fragments too weakly. A star marks what is adsorbed. Each fragment is alone in its cell on a clean face, where a film that grows is crowded and rough. Energies are electronic, with no zero-point energy unless they say so. The slab is Al48Ru36, with its lowest 48 atoms held, in a cell of 1.07 nm² by 27.5 Å, with a dipole correction. Its k-mesh is 2×2 shifted for structures and 3×3 for energies, which are extrapolated from a Gaussian smearing of 0.2 eV. Each energy had a search for lower electronic states. rev-vdW-DF2's also tested for a magnet, and the other methods have spin only where it found one. Wavenumbers are with the slab held still, so by the reduced mass the stretch of a bond to one of its atoms is too low, by up to about half where that atom is much the lighter. Reactants and products are each at their lowest found, and apart, from runs that aren't among those timed here. Free molecules and solids were relaxed in rev-vdW-DF2 too, in cells and meshes of their own, and each method has one cutoff for them and the slab. Atoms count as bonded within 1.22 times the sum of their covalent radii plus 0.1 Å, and hollows of different stacking aren't told apart.", "search": "The learned potential PET-MAD began 18 scans and 40 guesses with the bonds half made, and refined the lowest, which it also tried at 24 other places. Another learned potential climbed from 32 copies of the lowest tops. DFT tried 3 of the lowest paths, and a lower one may exist. Moves between sites and conformers are taken to be faster than the step. One calculator jumped between all these structures, which is the likely cause of any warning on its trajectory's energy.", "known_errors": ["Against 15 barriers of small molecules on Ru, Rh, Ir and NiAl, derived from measurements (three are those of functionals that match molecular beams, one of them RPBE), the mean absolute error was 0.41 eV (46% of the mean size) in rev-vdW-DF2, 0.50 (55%) in r²SCAN+rVV10, 0.35 (39%) in optB88-vdW and 0.16 (18%) in RPBE. On average rev-vdW-DF2 put the 7 from the gas 0.56 eV (77%) too low, the 5 splittings on the surface 0.29 eV (31%) too low and the 3 recombinations 0.28 eV (22%) too high. In rev-vdW-DF2, 29 differences between them of over 0.2 eV (0.87 on average) were 58% off, and 86% had the right sign. So rev-vdW-DF2 missed our pass mark (0.2 eV and 25%, with differences under 50% off and 85% right in sign). RPBE met it. Trends between faces are barely tested. No measured case had a halogen, a precursor or a large ligand, or was on Mo or a silicide.", "A random 162 steps were searched again on PET-MAD alone, about three times as hard and from another seed. In rev-vdW-DF2 its top was over 0.1 eV lower (about 14% of a typical barrier) in 24, and that much higher in 11. Only 10 of the lower ones were converged saddles that lead to the products, and those were at most 0.5 eV lower.", "As a test of the program alone, VASP made r²SCAN+rVV10 single points on the same structures for 1099 steps of smaller fragments without spin. Its barriers differed from our DFT code's by a mean 0.004 eV (0.6% of their mean size), and by at most 0.03."], "outcome": "The top is a saddle that was converged on DFT's forces, with a negative curvature along its mode. DFT relaxations from its two sides gave the structures before and after it. Those could stop at 0.05 eV/Å, so either may be a shelf and no true minimum.", "top_above_the_reactants_eV": {"rev-vdW-DF2": 0.9, "r²SCAN+rVV10": 0.96, "optB88-vdW": 0.89, "RPBE": 0.94, "range": "0.07 eV, 8% of their mean size (0.07 eV without RPBE)"}, "top_above_the_free_molecule_eV": {"rev-vdW-DF2": -0.09, "r²SCAN+rVV10": 0.16, "optB88-vdW": -0.22, "RPBE": 1.11, "range": "1.33 eV, 337% of their mean size (0.38 eV without RPBE)", "signs": "differ"}, "reaction_energy_eV": {"rev-vdW-DF2": 0.17, "r²SCAN+rVV10": 0.2, "optB88-vdW": 0.13, "RPBE": 0.08, "range": "0.12 eV, 83% of their mean size (0.07 eV without RPBE)", "signs": "agree"}, "rates": {"about": "By transition-state theory, at kT/h over the highest in free energy of the top and the two sides, with no tunnelling, diffusion or count of equivalent paths. Where two fragments meet, a constant is per site, and is to be multiplied by both coverages. The adsorbate's atoms vibrate harmonically on a rigid slab, with imaginary modes and those under 50 cm⁻¹ raised to that, which understates the entropy of what is loosely bound.", "°C": [200, 300, 400], "forward": {"rev-vdW-DF2_zero_point_change_to_the_top_eV": -0.14, "rev-vdW-DF2_prefactor_over_the_top_at_300_°C_per_s": "7.3e+12", "log10_rate_constant_per_s": {"rev-vdW-DF2": [4.8, 6.2, 7.3], "r²SCAN+rVV10": [4.0, 5.6, 6.8], "optB88-vdW": [4.8, 6.3, 7.4], "RPBE": [4.3, 5.8, 7.0], "range": [0.8, 0.7, 0.6], "range_without_RPBE": [0.8, 0.7, 0.6]}}, "backward": {"rev-vdW-DF2_zero_point_change_to_the_top_eV": -0.04, "rev-vdW-DF2_prefactor_over_the_top_at_300_°C_per_s": "1.6e+12", "log10_rate_constant_per_s": {"rev-vdW-DF2": [4.8, 6.1, 7.1], "r²SCAN+rVV10": [4.5, 5.8, 6.8], "optB88-vdW": [4.5, 5.9, 6.8], "RPBE": [3.4, 4.9, 6.0], "range": [1.4, 1.2, 1.1], "range_without_RPBE": [0.3, 0.3, 0.3]}}, "from_the_gas": {"about": "Of an ideal gas that is trapped at every collision, and then either leaves or takes this step, on 15 sites a nm².", "collisions_per_site_and_s_at_10_Pa": [8200.0, 7500.0, 6900.0], "log10_chance_per_collision": {"rev-vdW-DF2": [-2.9, -3.2, -3.5], "r²SCAN+rVV10": [-5.6, -5.5, -5.4], "optB88-vdW": [-1.5, -2.1, -2.5], "RPBE": [-15.7, -13.9, -12.5], "range": [14.2, 11.8, 10.0], "range_without_RPBE": [4.1, 3.4, 2.9]}}}, "in_rev-vdW-DF2": {"apart": {"cyclo[C(CH2CH3)CH2CH2CH2CH]*": "C to 1 Al (×2)", "cyclo[C(CH2CH3)CH2CH2CHCH]*": "C to 1 Al", "H*": "H to 1 Al"}, "along_the_path": {"before": {"eV_against_the_top_on_the_structures_mesh": -0.89, "parting_C11–H12_Å": 1.13, "bonded": "C to 1 Al (×2)"}, "top": {"eV_against_the_top_on_the_structures_mesh": 0.0, "parting_C11–H12_Å": 1.86, "bonded": "C to 1 Al (×2); H to 1 Al"}, "after": {"eV_against_the_top_on_the_structures_mesh": -0.25, "parting_C11–H12_Å": 3.29, "bonded": "C to 1 Al; H to 1 Al"}}, "at_the_top": {"bonds_to_the_slab_Å": {"C8–Al(s)": [2.08], "C9–Al(s)": [2.26], "H12–Al(s)": [1.68]}, "own_bonds_Å": {"C1–C5": 1.53, "C5–C8": 1.54, "C8–C9": 1.54, "C9–C11": 1.39, "C11–C14": 1.5, "C8–C17": 1.55, "C14–C17": 1.54}, "bader_charge_e": -1.62, "bader_charges_e": {"C1": 0.02, "C5": 0.05, "C8": -0.52, "C9": -0.39, "C11": -0.02, "C14": 0.05, "C17": 0.04}, "work_function_eV": {"clean": 3.36, "with_it": 3.41}, "largest_move_of_a_slab_atom_Å": 0.28, "wavenumbers_cm-1": "463i 66 88 102 113 150 189 206 247 253 306 369 439 511 594 653 719 732 781 793 831 887 905 910 956 969 977 1021 1057 1072 1107 1130 1176 1224 1246 1248 1283 1294 1345 1381 1389 1414 1422 1438 1442 1526 2710 2819 2852 2886 2912 2935 2977 2985 2987 3000 3081", "structure_Å": "C1 0.00 0.00 3.38; H2 -0.16 -0.92 3.97; H3 0.71 0.63 3.94; H4 0.49 -0.29 2.44; C5 -1.31 0.75 3.12; H6 -1.07 1.71 2.61; H7 -1.75 1.04 4.09; C8 -2.35 0.01 2.26; C9 -3.65 0.83 2.25; H10 -3.60 1.94 2.28; C11 -4.66 0.20 2.96; H12 -5.72 -0.84 1.84; H13 -5.58 0.71 3.27; C14 -4.12 -0.99 3.70; H15 -3.88 -0.66 4.73; H16 -4.82 -1.84 3.78; C17 -2.83 -1.31 2.92; H18 -3.10 -2.07 2.14; H19 -2.06 -1.80 3.53; Al(s) -1.81 -0.25 0.27; Al(s) -4.23 1.33 0.12; Al(s) -5.89 -1.09 0.19"}}, "notes": ["In RPBE the reactant lies above the free molecule at this structure, so that method's rates here mean little.", "No barrier was sought between the gas and its adsorbed state."], "run_times": ["a search for a fragment's poses with the learned potential PET-MAD (103 atoms): 714 s on 16 vCPUs (AMD EPYC).", "a search for a step's saddles with the learned potential PET-MAD (103 atoms): 1,246 s on 16 vCPUs (AMD EPYC).", "rev-vdW-DF2 search for a saddle and its ends in our DFT code, with the learned potential PET-MAD choosing the steps (103 atoms): 989 s on 16 vCPUs (AMD EPYC).", "rev-vdW-DF2 relaxation of a slab in our DFT code (84 atoms): 28 s on 16 vCPUs (AMD EPYC).", "rev-vdW-DF2 single point on a slab in our DFT code, with a search for lower electronic states, 3 runs (84 to 103 atoms): 16 to 357 s each on 16 vCPUs (AMD EPYC).", "r²SCAN+rVV10 single point on a slab in our DFT code, with a search for lower electronic states, 2 runs (84 to 103 atoms): 105 to 227 s each on 16 vCPUs (AMD EPYC).", "optB88-vdW single point on a slab in our DFT code, with a search for lower electronic states, 2 runs (84 to 103 atoms): 30 to 79 s each on 16 vCPUs (AMD EPYC).", "RPBE single point on a slab in our DFT code, with a search for lower electronic states, 2 runs (84 to 103 atoms): 25 to 40 s each on 16 vCPUs (AMD EPYC).", "searches for saddles and their ends with a learned potential, and not DFT (103 atoms): 30 s on one shared H100.", "rev-vdW-DF2 force constants of an adsorbate by finite differences in our DFT code, 4 runs (103 atoms): 522 to 649 s each on 16 vCPUs (AMD EPYC)."]}